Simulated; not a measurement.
{"material": "ReO₃ on SiGe(110)", "family": "metallic compounds on silicon and germanium", "design": {"semiconductor": "SiGe", "face": "(110)", "contact": "ReO3"}, "name": "ReO₃ on SiGe(110)", "semiconductor": "SiGe", "semiconductor_face": "(110)", "contact": "ReO3", "contact_structure": "relaxed from COD 1010031", "contact_space_group": "Pm-3m", "spin": "none, so any magnetic order is left out", "terminating_element": null, "segregated_element": null, "method": "Periodic cells of alternating semiconductor and contact, each with two interfaces and its own orientation of the contact, which takes the strain. The learned potential PET-MAD chose each cell's endings and arrangement. Our DFT code then relaxed all but the semiconductor's middle in r²SCAN (PAW, 480 eV). A barrier joins r²SCAN's Fermi level to the bulk's HSE06 band edges through the electrostatic potential in that middle, with spin–orbit coupling in the valence edge. It and the interface energy are means of the cell's two interfaces. The interface energy is against the bulk semiconductor and the strained contact, whose strain energy is the learned potential's, at the chemical potentials given, which are in the middle of any range that is left free, and against the pure element for any added atoms. That with no reservoir has each cell at the potentials that favour it least, of those that the two crystals allow. A relaxation has settled once its forces are under 0.12 eV/Å and the next step promises under 0.03 eV, or once they are under 0.35 eV/Å and two steps have gained under 0.03 eV.", "check_against_measurements": {"summary": "This method failed its comparison with measurements on such contacts. Against published barriers of 12 compound contacts on Si and Ge, half of them sputtered nitrides and most with one reading, it was 0.30 eV off (root mean square). The difference between two contacts was 0.36 eV off, which is worse than the 0.26 eV of predicting none, and had the right sign in only 7 of 18 pairs that differ by 0.2 eV or more. Three of the nitrides, including the worst miss, had an amorphous layer at the interface, which the calculation lacks, but it fails without them too. SiGe and interface energies are unchecked. So these values are this method's, and aren't known to be a real contact's.", "properties": {}}, "notes": ["every interface is clean and at 0 K; the search lets the outer 3 to 4 Å of each crystal mix, which for a reactive metal can take up most or all of the contact, as that may be only 11 Å thick", "the search is short and can miss the lowest arrangement, and the barriers have no image lowering or band bending", "the k-mesh is shifted to leave out the zone's centre, so states at a band's very edge aren't sampled; a negative barrier means that the Fermi level lies in the band, and its size is rough", "VASP supplied the band edges' small steps from the k-mesh to the true extrema, and the spin–orbit shift", "SiGe is an ordered crystal, which stands for the alloy with equal parts"], "caution": "Some of these results are doubtful; see the notes after them.", "electron_barrier_eV": 0.88, "hole_barrier_eV": 0.16, "hse06_band_gap_eV": 1.03, "interface_energy_J_per_m2": -2.73, "interface_energy_with_no_reservoir_J_per_m2": -1.31, "values_are": "means over the cells", "cells_without_a_result": 0, "barrier_standard_error_eV": 0.1, "barrier_standard_error_is": "from the 0.14 eV by which such a contact's cells usually scatter", "chemical_potentials_against_the_elements_eV": {"Si": 0.01, "Ge": 0.01, "Re": -3.54, "O": -1.17}, "cells": [{"contact_face": "(110)", "contact_strains_percent": [4.7, 4.7], "area_angstrom2": 43.5, "formula": "Ge25O37Re10Si27", "electron_barrier_eV": 0.97, "hole_barrier_eV": 0.07, "interface_energy_J_per_m2": -2.92, "rough_electron_barriers_at_the_semiconductors_upper_and_lower_faces_from_the_field_in_its_middle_eV": [1.07, 0.86], "depth_of_the_deepest_atom_whose_bonding_differs_from_the_bulks_angstrom": 3.8, "k_mesh": [4, 4, 1], "largest_force_eV_per_angstrom": 0.097, "relaxation_settled": true, "thickest_mixed_layer_angstrom": 2.4, "contact_atoms": 47, "contact_atoms_over_3.6_angstrom_from_the_semiconductors": 28, "structure_from_the_learned_potential": {"lattice_angstrom": [[3.921, 5.545, 0.0], [-3.921, 5.545, 0.0], [-0.803, 0.014, 40.039]], "species": ["O", "O", "O", "O", "O", "Re", "Re", "O", "O", "O", "Si", "O", "O", "Si", "Ge", "Si", "Ge", "O", "Ge", "Si", "Si", "Ge", "Si", "Ge", "Si", "Ge", "Si", "Si", "Ge", "Ge", "Si", "Si", "Ge", "Ge", "Si", "Si", "Ge", "Ge", "Si", "Si", "Ge", "Ge", "Si", "Si", "Ge", "Ge", "Si", "Si", "Ge", "Ge", "Si", "Si", "Ge", "Ge", "Ge", "Ge", "Si", "Si", "Si", "Ge", "Ge", "O", "Si", "Si", "Ge", "O", "Si", "O", "O", "O", "O", "O", "Re", "Re", "O", "O", "O", "O", "O", "O", "O", "Re", "Re", "O", "O", "O", "O", "O", "O", "Re", "Re", "O", "O", "O", "O", "O", "O", "Re", "Re"], "cartesian_positions_angstrom": [[0.887, 2.701, -16.938], [0.387, 8.362, -16.797], [-3.173, 5.434, -16.988], [0.558, 5.31, -16.797], [-1.285, 1.369, -16.304], [0.88, 6.863, -15.948], [0.566, 1.306, -15.898], [-1.473, 6.517, -15.196], [0.966, 7.037, -14.237], [0.119, 2.082, -14.225], [-1.358, 5.811, -13.692], [-0.152, 4.687, -13.631], [-2.791, 4.946, -13.537], [0.316, 3.204, -13.043], [-1.369, 7.886, -12.318], [0.607, 9.498, -12.294], [-1.245, 3.261, -11.231], [-0.17, 10.453, -11.213], [-1.872, 7.028, -9.948], [-0.202, 5.314, -9.892], [0.004, 0.181, -9.796], [1.876, 6.904, -9.777], [-1.913, 8.355, -7.931], [0.036, 9.761, -7.876], [1.916, 8.274, -7.812], [-0.016, 4.118, -7.828], [-3.909, 5.558, -5.891], [-0.008, 5.53, -5.885], [-1.943, 6.959, -5.93], [1.949, 6.912, -5.852], [-1.96, 8.317, -3.921], [-1.96, 2.772, -3.921], [0.0, 9.703, -3.921], [0.0, 4.158, -3.921], [0.0, 0.0, -1.96], [0.0, 5.545, -1.96], [-1.96, 6.931, -1.96], [1.96, 6.931, -1.96], [-1.96, 8.317, 0.0], [-1.96, 2.772, 0.0], [0.0, 9.703, 0.0], [0.0, 4.158, 0.0], [-3.921, 5.545, 1.96], [0.0, 5.545, 1.96], [-1.96, 6.931, 1.96], [1.96, 6.931, 1.96], [1.96, 2.772, 3.921], [-1.96, 2.772, 3.921], [0.0, 9.703, 3.921], [0.0, 4.158, 3.921], [-3.924, 5.519, 5.899], [-0.004, 5.556, 5.861], [-1.972, 6.929, 5.89], [1.965, 6.942, 5.935], [-0.008, 9.941, 8.013], [-0.002, 4.074, 7.747], [-1.867, 8.365, 7.835], [1.855, 8.379, 7.926], [0.017, 5.568, 9.578], [-1.808, 7.101, 9.897], [1.879, 7.023, 9.979], [-0.234, 10.006, 10.91], [0.033, 0.528, 10.754], [-1.125, 8.798, 11.541], [-0.042, 4.457, 11.662], [1.471, 3.752, 12.331], [1.564, 7.851, 12.273], [0.111, 1.052, 12.341], [-1.34, 3.538, 12.42], [-0.32, 5.897, 12.606], [-0.02, 8.346, 12.725], [1.809, 6.964, 13.677], [-0.024, 1.252, 14.227], [-0.265, 6.81, 14.247], [-2.112, 6.786, 14.376], [-0.214, 2.688, 15.272], [3.62, 5.317, 15.182], [-0.092, 8.163, 15.454], [-0.056, 5.391, 15.341], [1.799, 3.97, 16.683], [-2.129, 4.153, 16.622], [-0.105, 4.08, 16.699], [-0.112, 9.578, 16.703], [-0.109, 5.465, 17.932], [-0.196, 11.052, 17.854], [-0.233, 2.681, 17.923], [-0.07, 8.265, 18.013], [-2.099, 6.861, 19.128], [1.824, 6.805, 19.296], [-0.198, 1.288, 19.191], [-0.203, 6.833, 19.237], [-0.104, 2.662, 20.493], [-0.204, 8.17, 20.567], [-0.056, 10.962, 20.436], [-0.257, 5.452, 20.524], [-2.13, 3.934, 21.818], [1.807, 4.193, 21.708], [-0.124, 9.625, 21.713], [-0.103, 4.04, 21.719]]}, "structure_relaxed_in_r2scan": {"lattice_angstrom": [[3.921, 5.545, 0.0], [-3.921, 5.545, 0.0], [-0.792, 0.081, 39.975]], "species": ["O", "O", "O", "O", "O", "Re", "Re", "O", "O", "O", "Si", "O", "O", "Si", "Ge", "Si", "Ge", "O", "Ge", "Si", "Si", "Ge", "Si", "Ge", "Si", "Ge", "Si", "Si", "Ge", "Ge", "Si", "Si", "Ge", "Ge", "Si", "Si", "Ge", "Ge", "Si", "Si", "Ge", "Ge", "Si", "Si", "Ge", "Ge", "Si", "Si", "Ge", "Ge", "Si", "Si", "Ge", "Ge", "Ge", "Ge", "Si", "Si", "Si", "Ge", "Ge", "O", "Si", "Si", "Ge", "O", "Si", "O", "O", "O", "O", "O", "Re", "Re", "O", "O", "O", "O", "O", "O", "O", "Re", "Re", "O", "O", "O", "O", "O", "O", "Re", "Re", "O", "O", "O", "O", "O", "O", "Re", "Re"], "cartesian_positions_angstrom": [[0.871, 2.577, -16.93], [0.375, 8.254, -16.788], [-3.182, 5.339, -16.919], [0.538, 5.208, -16.711], [-1.31, 1.248, -16.223], [0.861, 6.781, -15.895], [0.56, 1.208, -15.832], [-1.435, 6.477, -15.176], [0.934, 7.064, -14.201], [0.135, 2.135, -14.225], [-1.348, 5.815, -13.652], [-0.128, 4.702, -13.576], [-2.799, 4.956, -13.528], [0.308, 3.203, -12.998], [-1.372, 7.889, -12.279], [0.598, 9.525, -12.26], [-1.271, 3.264, -11.209], [-0.206, 10.505, -11.229], [-1.894, 7.034, -9.923], [-0.196, 5.343, -9.86], [0.001, 0.176, -9.779], [1.897, 6.916, -9.739], [-1.916, 8.365, -7.899], [0.037, 9.766, -7.864], [1.915, 8.289, -7.763], [-0.016, 4.121, -7.804], [-3.908, 5.558, -5.885], [-0.013, 5.535, -5.873], [-1.949, 6.962, -5.919], [1.951, 6.909, -5.842], [-1.96, 8.317, -3.921], [-1.96, 2.772, -3.921], [0.0, 9.703, -3.921], [0.0, 4.158, -3.921], [0.0, 0.0, -1.96], [0.0, 5.545, -1.96], [-1.96, 6.931, -1.96], [1.96, 6.931, -1.96], [-1.96, 8.317, 0.0], [-1.96, 2.772, 0.0], [0.0, 9.703, 0.0], [0.0, 4.158, 0.0], [-3.921, 5.545, 1.96], [0.0, 5.545, 1.96], [-1.96, 6.931, 1.96], [1.96, 6.931, 1.96], [1.96, 2.772, 3.921], [-1.96, 2.772, 3.921], [0.0, 9.703, 3.921], [0.0, 4.158, 3.921], [-3.922, 5.536, 5.871], [-0.002, 5.558, 5.85], [-1.969, 6.931, 5.879], [1.965, 6.943, 5.928], [-0.006, 9.898, 7.936], [-0.002, 4.083, 7.726], [-1.89, 8.358, 7.82], [1.875, 8.384, 7.91], [0.023, 5.562, 9.564], [-1.832, 7.072, 9.88], [1.887, 7.028, 9.983], [-0.224, 9.946, 10.824], [0.021, 0.484, 10.716], [-1.122, 8.766, 11.5], [-0.022, 4.45, 11.646], [1.488, 3.739, 12.303], [1.572, 7.856, 12.267], [0.092, 0.933, 12.33], [-1.299, 3.516, 12.426], [-0.29, 5.872, 12.619], [-0.015, 8.34, 12.694], [1.811, 6.964, 13.66], [-0.028, 1.268, 14.194], [-0.286, 6.813, 14.238], [-2.119, 6.815, 14.33], [-0.166, 2.708, 15.251], [3.61, 5.371, 15.192], [-0.091, 8.172, 15.415], [-0.072, 5.404, 15.35], [1.826, 3.978, 16.679], [-2.168, 4.164, 16.617], [-0.041, 4.065, 16.683], [-0.089, 9.578, 16.709], [-0.108, 5.428, 17.944], [-0.195, 11.012, 17.884], [-0.22, 2.67, 17.872], [-0.115, 8.234, 17.965], [-2.125, 6.844, 19.126], [1.845, 6.806, 19.269], [-0.228, 1.29, 19.174], [-0.262, 6.825, 19.21], [-0.097, 2.689, 20.454], [-0.204, 8.19, 20.513], [-0.084, 10.971, 20.464], [-0.252, 5.455, 20.544], [-2.132, 3.908, 21.789], [1.792, 4.187, 21.691], [-0.093, 9.624, 21.678], [-0.065, 4.029, 21.7]]}}, {"contact_face": "(110)", "contact_strains_percent": [4.7, 4.7], "area_angstrom2": 65.2, "formula": "Ge38O54Re15Si43", "electron_barrier_eV": 0.79, "hole_barrier_eV": 0.25, "interface_energy_J_per_m2": -2.54, "rough_electron_barriers_at_the_semiconductors_upper_and_lower_faces_from_the_field_in_its_middle_eV": [0.69, 0.88], "k_mesh": [4, 4, 1], "largest_force_eV_per_angstrom": 0.076, "relaxation_settled": true, "thickest_mixed_layer_angstrom": 1.6, "contact_atoms": 69, "contact_atoms_over_3.6_angstrom_from_the_semiconductors": 42, "structure_from_the_learned_potential": {"lattice_angstrom": [[3.921, 5.545, 0.0], [-7.841, 5.545, 0.0], [0.628, 1.299, 40.568]], "species": ["O", "O", "O", "O", "O", "O", "Re", "O", "Re", "Re", "O", "O", "O", "O", "O", "O", "O", "Si", "O", "Si", "O", "Ge", "Ge", "Si", "O", "Ge", "Ge", "Si", "Si", "Ge", "Si", "Si", "Ge", "Ge", "Si", "Si", "Ge", "Si", "Si", "Ge", "Ge", "Ge", "Si", "Si", "Si", "Si", "Ge", "Ge", "Ge", "Si", "Si", "Si", "Ge", "Ge", "Ge", "Si", "Si", "Si", "Ge", "Ge", "Ge", "Si", "Si", "Si", "Ge", "Ge", "Ge", "Si", "Si", "Si", "Ge", "Ge", "Ge", "Si", "Si", "Si", "Ge", "Ge", "Ge", "Si", "Si", "Si", "Ge", "Ge", "Ge", "Ge", "Si", "Si", "Ge", "Ge", "Si", "Ge", "Ge", "Si", "Si", "Ge", "Si", "O", "Si", "Si", "Si", "Si", "O", "O", "O", "O", "O", "O", "O", "O", "Re", "Re", "Re", "O", "O", "O", "O", "O", "O", "O", "O", "O", "O", "Re", "Re", "Re", "O", "O", "O", "O", "O", "O", "O", "O", "O", "Re", "Re", "Re", "O", "O", "O", "O", "O", "O", "O", "O", "O", "Re", "Re", "Re"], "cartesian_positions_angstrom": [[-4.947, 4.474, -17.71], [-0.902, 1.81, -17.589], [1.697, 2.613, -17.573], [0.431, 6.453, -17.542], [-3.58, 9.07, -17.507], [-2.31, 5.379, -17.484], [-0.916, 5.914, -16.47], [-0.148, 4.187, -16.44], [-2.166, 9.423, -16.393], [0.323, 2.402, -16.336], [-1.598, 7.689, -16.398], [-7.089, 5.822, -15.924], [-4.6, 4.374, -15.162], [-1.166, 2.378, -15.042], [1.555, 2.579, -14.938], [-3.224, 9.211, -14.766], [0.154, 6.425, -14.587], [-7.543, 5.208, -14.388], [-2.23, 5.433, -14.544], [-3.898, 5.305, -14.074], [2.619, 5.398, -14.133], [-2.059, 1.442, -13.909], [-5.793, 6.903, -13.669], [-0.989, 5.874, -13.502], [-1.665, 7.125, -12.745], [-0.1, 4.184, -11.919], [-3.883, 4.207, -11.849], [2.022, 2.896, -11.816], [-2.012, 2.716, -11.79], [-3.782, 9.735, -11.854], [-1.871, 8.319, -11.614], [-3.875, 11.059, -9.869], [1.952, 6.843, -9.842], [-5.885, 6.992, -9.859], [-3.901, 5.594, -9.871], [-0.039, 5.471, -9.844], [-1.924, 6.938, -9.682], [-1.976, 2.746, -7.892], [-5.858, 8.314, -7.856], [-3.915, 4.179, -7.894], [-3.911, 9.729, -7.848], [0.001, 4.117, -7.86], [-1.955, 8.34, -7.782], [-3.911, 5.537, -5.898], [-7.844, 5.559, -5.881], [-0.001, 5.527, -5.898], [-1.951, 6.925, -5.857], [-5.868, 6.932, -5.888], [1.95, 6.934, -5.897], [-1.96, 8.317, -3.921], [-5.881, 8.317, -3.921], [-1.96, 2.772, -3.921], [-3.921, 4.158, -3.921], [-3.921, 9.703, -3.921], [0.0, 4.158, -3.921], [-3.921, 5.545, -1.96], [0.0, 0.0, -1.96], [0.0, 5.545, -1.96], [-1.96, 6.931, -1.96], [-5.881, 6.931, -1.96], [1.96, 6.931, -1.96], [-1.96, 8.317, 0.0], [-5.881, 8.317, 0.0], [-1.96, 2.772, 0.0], [-3.921, 4.158, 0.0], [-3.921, 9.703, 0.0], [0.0, 4.158, 0.0], [-3.921, 5.545, 1.96], [-7.841, 5.545, 1.96], [0.0, 5.545, 1.96], [-1.96, 6.931, 1.96], [-5.881, 6.931, 1.96], [1.96, 6.931, 1.96], [-1.96, 8.317, 3.921], [1.96, 2.772, 3.921], [-1.96, 2.772, 3.921], [-3.921, 4.158, 3.921], [-3.921, 9.703, 3.921], [0.0, 4.158, 3.921], [-3.925, 5.572, 5.858], [-7.852, 5.527, 5.894], [0.005, 5.515, 5.94], [-1.95, 6.938, 5.898], [-5.903, 6.934, 5.892], [1.965, 6.906, 5.844], [-3.879, 4.163, 7.77], [-1.979, 8.409, 7.813], [-1.944, 2.74, 7.78], [-3.982, 9.72, 7.881], [0.006, 4.12, 7.946], [-5.889, 8.2, 7.942], [-1.937, 1.405, 9.747], [-1.948, 7.088, 9.769], [-3.757, 5.425, 9.794], [-0.024, 5.666, 9.865], [-5.808, 6.793, 9.962], [-4.057, 10.878, 10.015], [-3.383, 4.242, 10.915], [-4.986, 8.781, 11.331], [-2.478, 2.972, 11.453], [-2.2, 7.798, 12.1], [-0.588, 5.142, 12.105], [-1.21, 3.645, 12.258], [-3.77, 8.182, 12.285], [0.673, 7.541, 12.458], [1.64, 3.638, 12.355], [-1.757, 6.252, 12.636], [-5.668, 5.438, 12.533], [-1.45, 8.532, 13.422], [0.23, 5.314, 13.595], [-0.292, 7.172, 14.153], [1.052, 3.531, 14.204], [-5.583, 5.657, 14.232], [-6.089, 7.342, 14.434], [-0.369, 3.141, 15.228], [-3.954, 5.667, 14.981], [-6.819, 4.826, 15.208], [-2.913, 2.174, 15.209], [2.354, 4.193, 15.204], [-1.513, 6.708, 15.423], [-3.618, 8.115, 16.529], [-0.902, 0.779, 16.583], [-2.26, 4.433, 16.652], [-4.227, 9.972, 16.636], [-1.603, 2.595, 16.651], [-2.867, 6.263, 16.644], [-6.85, 4.843, 17.884], [-0.296, 3.058, 17.862], [-1.678, 6.761, 17.971], [2.279, 3.984, 17.824], [-2.94, 2.09, 17.834], [-4.317, 5.79, 17.73], [-6.175, 7.202, 19.113], [0.347, 5.356, 19.16], [-4.848, 3.521, 19.16], [1.018, 3.52, 19.147], [-0.294, 7.215, 19.185], [-5.53, 5.362, 19.134], [2.338, 3.979, 20.399], [-2.877, 2.118, 20.418], [-4.155, 5.864, 20.306], [-0.264, 3.029, 20.423], [-1.531, 6.78, 20.516], [-6.786, 4.924, 20.471], [-0.946, 0.74, 21.742], [-2.252, 4.443, 21.66], [-3.556, 8.112, 21.696], [-1.563, 2.595, 21.683], [-2.934, 6.279, 21.66], [-4.221, 9.967, 21.708]]}, "structure_relaxed_in_r2scan": {"lattice_angstrom": [[3.921, 5.545, 0.0], [-7.841, 5.545, 0.0], [0.615, 1.269, 40.478]], "species": ["O", "O", "O", "O", "O", "O", "Re", "O", "Re", "Re", "O", "O", "O", "O", "O", "O", "O", "Si", "O", "Si", "O", "Ge", "Ge", "Si", "O", "Ge", "Ge", "Si", "Si", "Ge", "Si", "Si", "Ge", "Ge", "Si", "Si", "Ge", "Si", "Si", "Ge", "Ge", "Ge", "Si", "Si", "Si", "Si", "Ge", "Ge", "Ge", "Si", "Si", "Si", "Ge", "Ge", "Ge", "Si", "Si", "Si", "Ge", "Ge", "Ge", "Si", "Si", "Si", "Ge", "Ge", "Ge", "Si", "Si", "Si", "Ge", "Ge", "Ge", "Si", "Si", "Si", "Ge", "Ge", "Ge", "Si", "Si", "Si", "Ge", "Ge", "Ge", "Ge", "Si", "Si", "Ge", "Ge", "Si", "Ge", "Ge", "Si", "Si", "Ge", "Si", "O", "Si", "Si", "Si", "Si", "O", "O", "O", "O", "O", "O", "O", "O", "Re", "Re", "Re", "O", "O", "O", "O", "O", "O", "O", "O", "O", "O", "Re", "Re", "Re", "O", "O", "O", "O", "O", "O", "O", "O", "O", "Re", "Re", "Re", "O", "O", "O", "O", "O", "O", "O", "O", "O", "Re", "Re", "Re"], "cartesian_positions_angstrom": [[-4.997, 4.485, -17.62], [-0.93, 1.845, -17.547], [1.669, 2.602, -17.506], [0.402, 6.446, -17.484], [-3.592, 9.054, -17.454], [-2.301, 5.406, -17.496], [-0.942, 5.891, -16.399], [-0.17, 4.189, -16.367], [-2.187, 9.386, -16.36], [0.312, 2.394, -16.288], [-1.63, 7.674, -16.293], [-7.173, 5.924, -15.865], [-4.598, 4.364, -15.124], [-1.196, 2.393, -15.007], [1.513, 2.617, -14.88], [-3.208, 9.289, -14.746], [0.135, 6.418, -14.527], [-7.526, 5.28, -14.285], [-2.236, 5.43, -14.499], [-3.916, 5.299, -14.034], [2.614, 5.425, -14.074], [-2.081, 1.45, -13.872], [-5.776, 6.937, -13.64], [-1.004, 5.876, -13.434], [-1.683, 7.14, -12.708], [-0.115, 4.179, -11.871], [-3.906, 4.209, -11.811], [2.017, 2.898, -11.779], [-2.036, 2.709, -11.751], [-3.79, 9.741, -11.852], [-1.894, 8.32, -11.563], [-3.868, 11.046, -9.848], [1.955, 6.82, -9.819], [-5.9, 7.001, -9.835], [-3.913, 5.612, -9.84], [-0.044, 5.475, -9.799], [-1.928, 6.946, -9.647], [-1.979, 2.742, -7.885], [-5.859, 8.311, -7.835], [-3.918, 4.183, -7.879], [-3.918, 9.729, -7.835], [-0.0, 4.109, -7.842], [-1.959, 8.349, -7.754], [-3.911, 5.541, -5.889], [-7.844, 5.556, -5.874], [-0.004, 5.526, -5.892], [-1.952, 6.926, -5.847], [-5.872, 6.928, -5.877], [1.948, 6.933, -5.892], [-1.96, 8.317, -3.921], [-5.881, 8.317, -3.921], [-1.96, 2.772, -3.921], [-3.921, 4.158, -3.921], [-3.921, 9.703, -3.921], [0.0, 4.158, -3.921], [-3.921, 5.545, -1.96], [0.0, 0.0, -1.96], [0.0, 5.545, -1.96], [-1.96, 6.931, -1.96], [-5.881, 6.931, -1.96], [1.96, 6.931, -1.96], [-1.96, 8.317, 0.0], [-5.881, 8.317, 0.0], [-1.96, 2.772, 0.0], [-3.921, 4.158, 0.0], [-3.921, 9.703, 0.0], [0.0, 4.158, 0.0], [-3.921, 5.545, 1.96], [-7.841, 5.545, 1.96], [0.0, 5.545, 1.96], [-1.96, 6.931, 1.96], [-5.881, 6.931, 1.96], [1.96, 6.931, 1.96], [-1.96, 8.317, 3.921], [1.96, 2.772, 3.921], [-1.96, 2.772, 3.921], [-3.921, 4.158, 3.921], [-3.921, 9.703, 3.921], [0.0, 4.158, 3.921], [-3.906, 5.577, 5.848], [-7.847, 5.535, 5.879], [0.019, 5.522, 5.933], [-1.934, 6.946, 5.897], [-5.89, 6.932, 5.88], [1.974, 6.917, 5.842], [-3.863, 4.183, 7.768], [-1.968, 8.428, 7.797], [-1.929, 2.749, 7.771], [-3.973, 9.729, 7.856], [0.026, 4.129, 7.94], [-5.865, 8.206, 7.904], [-1.914, 1.423, 9.745], [-1.932, 7.121, 9.767], [-3.736, 5.445, 9.784], [-0.001, 5.697, 9.846], [-5.776, 6.799, 9.95], [-4.046, 10.888, 9.994], [-3.378, 4.257, 10.9], [-4.982, 8.775, 11.314], [-2.473, 2.986, 11.438], [-2.189, 7.849, 12.095], [-0.551, 5.152, 12.079], [-1.194, 3.665, 12.218], [-3.763, 8.193, 12.272], [0.703, 7.569, 12.467], [1.64, 3.663, 12.3], [-1.71, 6.298, 12.606], [-5.688, 5.419, 12.423], [-1.458, 8.593, 13.41], [0.256, 5.288, 13.564], [-0.323, 7.157, 14.114], [1.012, 3.476, 14.15], [-5.656, 5.581, 14.14], [-6.164, 7.266, 14.315], [-0.399, 3.071, 15.169], [-4.068, 5.633, 14.957], [-6.94, 4.785, 15.085], [-2.964, 2.125, 15.224], [2.31, 4.13, 15.161], [-1.57, 6.653, 15.357], [-3.648, 8.094, 16.501], [-0.951, 0.721, 16.556], [-2.308, 4.387, 16.594], [-4.254, 9.907, 16.62], [-1.646, 2.518, 16.588], [-2.881, 6.195, 16.598], [-6.871, 4.83, 17.808], [-0.318, 3.034, 17.797], [-1.689, 6.725, 17.881], [2.265, 3.959, 17.797], [-2.955, 2.07, 17.834], [-4.316, 5.77, 17.722], [-6.22, 7.156, 19.076], [0.314, 5.314, 19.116], [-4.894, 3.486, 19.111], [0.916, 3.544, 19.097], [-0.344, 7.255, 19.14], [-5.571, 5.398, 19.096], [2.28, 3.947, 20.369], [-2.96, 2.098, 20.411], [-4.224, 5.827, 20.31], [-0.34, 3.008, 20.373], [-1.605, 6.74, 20.419], [-6.859, 4.893, 20.408], [-1.0, 0.712, 21.702], [-2.309, 4.422, 21.648], [-3.599, 8.09, 21.64], [-1.62, 2.551, 21.67], [-2.941, 6.254, 21.62], [-4.262, 9.922, 21.624]]}}], "notes_on_the_results": {"notes": ["at hole barriers under 0.13 eV the Fermi level is inside r²SCAN's own valence band, whose holes may hold the barrier up", "in all of its cells the two crystals have mixed, so the interface isn't abrupt: the barrier there is that of the mixed layer found, and not of the contact's own crystal and face, and the interface energy includes the heat of that reaction, as far as this thin cell and short search let it go", "the search could add or remove atoms at the chemical potentials given, as if from a reservoir, and the interface energy includes what that gained; had the two crystals been their only source, with pure elements left over, the same cells would give −1.31 J/m², or less if those elements reacted in turn"]}, "run_times": ["structure search with the learned potential PET-MAD, 4 runs (99 to 194 atoms): 369 to 1,306 s each on 16 vCPUs (AMD EPYC, Intel Xeon).", "r²SCAN relaxation in our DFT code, 2 runs (99 to 150 atoms): 190 to 363 s each on 16 vCPUs (Intel Xeon).", "r²SCAN single point in our DFT code (99 atoms): 250 s on 16 vCPUs (Intel Xeon).", "r²SCAN single point in our DFT code (150 atoms): 329 s on 16 vCPUs (Intel Xeon)."]}